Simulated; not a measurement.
{"formula": "YInO3", "space_group": "R-3c", "property": "Seebeck coefficient against doping and temperature", "of": {"carriers": "electrons"}, "method": {"name": "Boltzmann equation at a constant relaxation time, on HSE06's bands with spin–orbit coupling, as our own script fitted them to its levels and r²SCAN's", "program": "The DFT code and BoltzTraP2 26.3.1", "known_error": "In our only tests with gaps over 1 eV in r²SCAN, on three oxides and TiCoSb, whose gaps reach 2.2 eV, it fell short of all 14 measured coefficients, typically by a third."}, "notes": ["BoltzTraP2 interpolated the bands from 217 k-points that symmetry leaves distinct, and misses further points near the edges by about 2 meV.", "Each mass is that of one parabolic band with as many electrons and the same conductivity or Seebeck coefficient.", "The values without an axis are for grains of all orientations side by side.", "While one sign of carrier conducts, the coefficient depends on how the relaxation time changes with energy, and not on its length. The second set of values has scattering in proportion to the density of states, which in doped crystals missed measurements by more, nearly always falling short, and sometimes had the wrong sign.", "The highest power factor is sought among the dopings of 10¹⁷ to 10²¹ per cm³ that give the coefficient the carriers' own sign, and leave the Fermi level within 0.5 eV of the gap.", "Doping only moves the Fermi level in the static crystal's bands, which is crude at 10²¹ per cm³. Phonon drag and polarons are left out, and whether the crystal can be so doped or so heated isn't calculated.", "The remaining notes are on the crystal's structure and ground state.", "The gap in r²SCAN is typically 20 to 30% too narrow, by our tests."], "caution": "Some of these results are doubtful; see the notes after them.", "structure": {"cell": {"a": 5.765, "c": 13.781}, "sites": [["Y", "6a", 0, 0, 0.25], ["In", "6b", 0, 0, 0], ["O", "18e", 0.3769, 0, 0.25]], "relaxed_in": "r²SCAN", "starting_structure": "a guess, made by putting other elements into a known structure and scaling its cell"}, "values": {"net_doping_per_cm3": [1e+18, 1e+19, 1e+20, 1e+21], "seebeck_coefficient_microvolt_per_K": {"300 K": [-382, -193, -58, null], "600 K": [-472, -277, -109, null], "900 K": [-525, -329, -149, null]}, "seebeck_coefficient_with_scattering_by_density_of_states_microvolt_per_K": {"300 K": [-334, -152, -37, null], "600 K": [-423, -231, -75, null], "900 K": [-476, -280, -108, null]}, "seebeck_coefficient_by_axis_microvolt_per_K": {"a": {"300 K": [-382, -193, -59, null], "600 K": [-472, -277, -110, null], "900 K": [-526, -330, -150, null]}, "c": {"300 K": [-381, -192, -58, null], "600 K": [-471, -276, -108, null], "900 K": [-524, -328, -148, null]}}, "conductivity_over_relaxation_time_1e18_per_ohm_m_s": {"300 K": [0.067, 0.67, 6.4, null], "600 K": [0.066, 0.65, 6.3, null], "900 K": [0.064, 0.64, 6.2, null]}, "conductivity_over_relaxation_time_by_axis_1e18_per_ohm_m_s": {"a": {"300 K": [0.059, 0.58, 5.6, null], "600 K": [0.057, 0.57, 5.5, null], "900 K": [0.056, 0.56, 5.4, null]}, "c": {"300 K": [0.085, 0.84, 8.0, null], "600 K": [0.082, 0.82, 7.8, null], "900 K": [0.08, 0.8, 7.7, null]}}, "fermi_level_above_the_conduction_band_bottom_eV": {"300 K": [-0.05, 0.02, 0.18, null], "600 K": [-0.15, -0.03, 0.17, null], "900 K": [-0.28, -0.1, 0.15, null]}, "conductivity_mass_in_electron_masses": {"300 K": [0.42, 0.42, 0.44, null], "600 K": [0.43, 0.43, 0.45, null], "900 K": [0.44, 0.44, 0.46, null]}, "seebeck_mass_in_electron_masses": {"300 K": [0.42, 0.42, 0.43, null], "600 K": [0.42, 0.42, 0.43, null], "900 K": [0.43, 0.43, 0.43, null]}, "highest_power_factor_over_relaxation_time_1e10_W_per_m_K2_s": {"300 K": 2.7, "600 K": 7.6, "900 K": 14}, "doping_at_that_power_factor_per_cm3": {"300 K": 2e+19, "600 K": 7e+19, "900 K": 1e+20}, "seebeck_coefficient_at_that_power_factor_microvolt_per_K": {"300 K": -130, "600 K": -132, "900 K": -134}, "gap_of_these_bands_eV": 4.29}, "ground_state": {"method": "r²SCAN", "program": "dft", "energy_above_hull_meV_per_atom": 161, "magnetic_order": "none"}, "notes_on_the_results": {"notes": ["The bands are r²SCAN's, corrected by a fit to HSE06's own levels at 54 k-points. Near the edges the fit misses a point that is left out of it by about 1 meV, on average.", "The bands have a gap of 4.29 eV, against a gap of 3.46 eV in r²SCAN with spin–orbit coupling.", "Within 0.3 eV of their bottom, the conduction bands have minima at Γ (one valley).", "A null Seebeck coefficient at one doping is where the Fermi level would lie over 0.5 eV beyond the gap, which wasn't calculated.", "The remaining notes are on the crystal's structure and ground state.", "Another structure of this formula, a measured one (COD 4031663) in space group P6_3cm, lies 157 meV per atom below the crystal."]}, "run_times": {"this_property": ["r²SCAN+SOC single point with band energies, 3 runs (10 atoms, 4×4×4 k-mesh): from 6 s (bands at 44 k-points) to 19 s (bands at 173 k-points) on 16 vCPUs (AMD EPYC), summing to 31 s.", "r²SCAN+SOC single point with band energies (10 atoms, 4×4×4 k-mesh, bands at 6 k-points): 11 s on 4 vCPUs (Intel Xeon).", "Gaussian-process model of a hybrid's correction to the bands, 3 runs: 2 s each on 4 vCPUs (AMD EPYC), summing to 6 s.", "HSE06+SOC single point with band energies, 2 runs (10 atoms, 3×3×3 k-mesh, light settings): 43 s (bands at 20 k-points) and 51 s (bands at 28 k-points) on 16 vCPUs (AMD EPYC).", "BoltzTraP2, band interpolation and Boltzmann transport (10 atoms, 8 bands, 217 irreducible k-points): 7 s on 4 vCPUs (AMD EPYC).", "BoltzTraP2, band interpolation and search for valleys (10 atoms, 8 bands, 217 irreducible k-points): 4 s on 4 vCPUs (AMD EPYC).", "Together these used 35 vCPU-minutes."]}}